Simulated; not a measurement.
{"material": "amorphous Nb₀.₇Y₀.₃O₂.₂ on InGaAs₂", "family": "amorphous insulators on silicon, germanium and other cubic channels", "design": {"channel": "InGaAs2", "host": "Nb", "guest": "Y", "share": 0.3, "nitrogen": 0}, "what": "one cell of amorphous Nb₀.₇Y₀.₃O₂.₂", "formula": "Nb21Y9O66", "method": "Quenched from the melt with the learned potential PET-MAD, which also gave the vibrations, and relaxed with its cell in r²SCAN (our DFT code). The gap with vibrations is from one snapshot, so its difference from the gap at rest is noisy. A gap is at Γ. It passes over one filled level for every 20 anions, and up to as many empty ones that are spread over fewer than ten atoms. The number of empty levels that are passed over is 1 in r²SCAN, 1 in HSE06, and in dielectric-dependent PBE0 1 at rest and 0 in the snapshot. So those four gaps may not all end on the same level. With no empty level passed over in each, and the same filled ones, the gaps would be 3.55, 4.57, 5.24 and 5.13 eV. Our DFT code is version 0.2.0, and VASP is version 6.6.1, in our patched build r10. PET-MAD gives forces in two ways, as the gradient of its energy and by a quicker direct prediction, which needn't agree with it. This cell was quenched with the gradient, and the glasses in the method's own check against measurements with the direct forces. The optical permittivity is from r²SCAN in VASP.", "check_against_measurements": {"summary": "This method failed its check, against internal photoemission from one group on 12 channels and photoemission from seven groups on silicon. Between channels, a change in the insulator's conduction edge over the channel's valence edge was 0.68 eV off (root mean square), where 0.5 was allowed and predicting no change gives 0.70. A change of insulator was 0.69 eV off for electrons, against 0.64, and 0.87 for holes, against 0.92. Without silica, both were about twice as far off as predicting no change. Against internal photoemission, the conduction edges of insulators other than silica lay 0.5 eV too low on silicon, on average, and 0.5 eV too high on germanium. Barriers for holes were 0.7 eV too high on average, and Al₂O₃'s and HfO₂'s on silicon 0.9 to 2.3 eV too high. Nine of the alloy channels weren't compared, SiGe among them. The channel's gap, which the barrier for electrons subtracts, is unchecked, as are the density, the permittivity and the bonds.", "properties": {}}, "caveats": ["By our own rule, a cell is partly crystallised if its cations' strongest Bragg peak is over half a perfect crystal's. Glassy ones have 0.15 to 0.4 of it, and some lie between.", "The hybrid's gaps of these glasses can miss those of real films by about 2 eV either way. Silica's is 9.9 eV against a measured 8.9 (Afanas'ev and Stesmans, 2000)."], "quench_ps": 14.1, "partly_crystallised": false, "density_g_cm3": 4.466, "optical_permittivity_zz": 4.167, "gap_ev": {"r2scan": 3.712, "hse06": 4.741, "dielectric_dependent_pbe0": 5.416, "dielectric_dependent_pbe0_with_vibrations": 5.128}, "cations": {"Nb": {"anions_around": 5.286, "median_bond_angstrom": 1.943}, "Y": {"anions_around": 7.222, "median_bond_angstrom": 2.331}}, "largest_force_left_ev_angstrom": 0.056, "structure_from_learned_potential": {"lattice_angstrom": [[11.279, 0.0, 0.0], [0.0, 11.279, 0.0], [0.0, 0.0, 11.279]], "sites_fractional": [["Nb", 0.3684, 0.5475, 0.7907], ["O", 0.1279, 0.5153, 0.1062], ["Nb", 0.7745, 0.678, 0.0384], ["O", 0.0338, 0.5413, 0.8084], ["O", 0.4453, 0.9338, 0.3411], ["O", 0.2103, 0.7644, 0.4677], ["Nb", 0.6924, 0.4175, 0.4705], ["Nb", 0.4509, 0.8206, 0.9357], ["Nb", 0.8837, 0.9648, 0.9942], ["Nb", 0.342, 0.0664, 0.3573], ["Nb", 0.9871, 0.1927, 0.7683], ["Y", 0.9645, 0.765, 0.6847], ["Y", 0.3076, 0.2045, 0.8546], ["O", 0.4787, 0.9364, 0.0659], ["O", 0.4236, 0.22, 0.0219], ["O", 0.8987, 0.3421, 0.7923], ["O", 0.1448, 0.129, 0.7289], ["O", 0.9033, 0.8812, 0.847], ["Nb", 0.517, 0.1784, 0.6335], ["O", 0.157, 0.3246, 0.9009], ["O", 0.2211, 0.3483, 0.4833], ["O", 0.9692, 0.1491, 0.932], ["O", 0.8758, 0.1086, 0.7025], ["O", 0.2562, 0.5635, 0.9225], ["O", 0.0441, 0.9338, 0.0536], ["O", 0.7364, 0.6881, 0.8718], ["Nb", 0.7589, 0.162, 0.2741], ["O", 0.4975, 0.6878, 0.0105], ["O", 0.3664, 0.2158, 0.286], ["Y", 0.7371, 0.9591, 0.7492], ["O", 0.3039, 0.5859, 0.643], ["O", 0.7436, 0.5184, 0.0755], ["O", 0.5168, 0.4881, 0.3929], ["O", 0.2061, 0.0918, 0.4632], ["O", 0.3642, 0.9182, 0.618], ["Nb", 0.2059, 0.9398, 0.0794], ["O", 0.5001, 0.1556, 0.8009], ["O", 0.706, 0.2602, 0.9818], ["O", 0.9278, 0.6598, 0.0776], ["O", 0.285, 0.8074, 0.0082], ["Y", 0.2857, 0.6319, 0.1155], ["O", 0.0355, 0.6062, 0.3245], ["O", 0.0484, 0.3017, 0.6322], ["O", 0.4489, 0.6822, 0.263], ["Nb", 0.8551, 0.2492, 0.0294], ["O", 0.4023, 0.4668, 0.1416], ["O", 0.3387, 0.2196, 0.6518], ["Nb", 0.119, 0.4713, 0.4177], ["O", 0.6526, 0.5507, 0.574], ["O", 0.8409, 0.0615, 0.3768], ["Y", 0.5975, 0.5317, 0.203], ["O", 0.4516, 0.1062, 0.4876], ["O", 0.9886, 0.8917, 0.317], ["O", 0.4459, 0.7232, 0.5174], ["O", 0.0263, 0.378, 0.3314], ["O", 0.7783, 0.8666, 0.0717], ["O", 0.8456, 0.5997, 0.6885], ["Nb", 0.943, 0.4571, 0.6771], ["O", 0.3722, 0.3902, 0.8043], ["O", 0.9545, 0.757, 0.4847], ["O", 0.5372, 0.5737, 0.7849], ["O", 0.5876, 0.3246, 0.1889], ["Nb", 0.0999, 0.4677, 0.9473], ["O", 0.6265, 0.0516, 0.6193], ["Y", 0.5915, 0.8744, 0.2134], ["Nb", 0.4345, 0.3066, 0.1603], ["O", 0.2516, 0.0492, 0.9719], ["O", 0.1833, 0.7759, 0.2121], ["Nb", 0.2907, 0.7763, 0.6355], ["O", 0.8354, 0.2995, 0.1958], ["O", 0.5854, 0.317, 0.5936], ["Nb", 0.1935, 0.2129, 0.5775], ["O", 0.8599, 0.099, 0.122], ["Nb", 0.6719, 0.6415, 0.7133], ["Nb", 0.0907, 0.7627, 0.3506], ["O", 0.6379, 0.0736, 0.2031], ["O", 0.0518, 0.5258, 0.5611], ["Nb", 0.4082, 0.6104, 0.4034], ["O", 0.8318, 0.4012, 0.557], ["O", 0.6996, 0.861, 0.3937], ["O", 0.7565, 0.049, 0.917], ["O", 0.245, 0.0141, 0.2275], ["O", 0.6775, 0.7058, 0.1798], ["O", 0.6936, 0.2588, 0.3929], ["Y", 0.9239, 0.4886, 0.1943], ["O", 0.8588, 0.9141, 0.5981], ["O", 0.5643, 0.9153, 0.8563], ["O", 0.7493, 0.492, 0.3344], ["Y", 0.5345, 0.9057, 0.52], ["Y", 0.5773, 0.0911, 0.977], ["Nb", 0.8576, 0.8951, 0.435], ["O", 0.2616, 0.5463, 0.3488], ["O", 0.651, 0.7925, 0.6564], ["O", 0.9536, 0.3935, 0.0188], ["O", 0.1459, 0.8056, 0.7003], ["O", 0.374, 0.7499, 0.7916]]}, "structure_after_r2scan": {"lattice_angstrom": [[11.235, 0.055, -0.005], [0.055, 11.358, 0.201], [-0.005, 0.201, 11.096]], "sites_fractional": [["Nb", 0.3784, 0.5439, 0.8059], ["O", 0.1121, 0.5202, 0.1122], ["Nb", 0.7633, 0.6967, 0.0331], ["O", 0.0321, 0.5331, 0.809], ["O", 0.4441, 0.941, 0.3389], ["O", 0.2141, 0.7146, 0.4706], ["Nb", 0.6804, 0.4185, 0.4628], ["Nb", 0.4579, 0.8237, 0.9396], ["Nb", 0.8881, 0.9758, 0.999], ["Nb", 0.345, 0.0749, 0.3525], ["Nb", 0.9803, 0.168, 0.7515], ["Y", 0.9611, 0.7275, 0.7623], ["Y", 0.3083, 0.2026, 0.8572], ["O", 0.4864, 0.9351, 0.0687], ["O", 0.4297, 0.2163, 0.0238], ["O", 0.8963, 0.3183, 0.7965], ["O", 0.1464, 0.1291, 0.7313], ["O", 0.9242, 0.8889, 0.8607], ["Nb", 0.5199, 0.1753, 0.634], ["O", 0.1677, 0.3219, 0.9292], ["O", 0.2199, 0.3574, 0.4894], ["O", 0.9697, 0.1401, 0.9233], ["O", 0.8852, 0.0741, 0.6733], ["O", 0.2547, 0.564, 0.9309], ["O", 0.0488, 0.9418, 0.066], ["O", 0.7566, 0.7231, 0.853], ["Nb", 0.7647, 0.17, 0.2674], ["O", 0.5368, 0.698, 0.0035], ["O", 0.3776, 0.2252, 0.2863], ["Y", 0.7441, 0.9322, 0.7486], ["O", 0.3163, 0.5749, 0.6546], ["O", 0.7341, 0.5368, 0.0647], ["O", 0.512, 0.4922, 0.3943], ["O", 0.21, 0.1044, 0.4564], ["O", 0.3407, 0.909, 0.6098], ["Nb", 0.2127, 0.9397, 0.082], ["O", 0.4985, 0.1561, 0.8023], ["O", 0.7069, 0.2636, 0.9691], ["O", 0.9192, 0.6736, 0.0612], ["O", 0.2945, 0.8007, 0.0249], ["Y", 0.2702, 0.6274, 0.1311], ["O", 0.0303, 0.6106, 0.3319], ["O", 0.0359, 0.2882, 0.6233], ["O", 0.4334, 0.6828, 0.2616], ["Nb", 0.8589, 0.2594, 0.0071], ["O", 0.4024, 0.4746, 0.1251], ["O", 0.3395, 0.222, 0.6527], ["Nb", 0.1112, 0.4769, 0.4113], ["O", 0.6516, 0.5568, 0.5668], ["O", 0.854, 0.0634, 0.3648], ["Y", 0.5881, 0.5471, 0.196], ["O", 0.4502, 0.1028, 0.4929], ["O", 0.9015, 0.7855, 0.3425], ["O", 0.4411, 0.7219, 0.5161], ["O", 0.0223, 0.3812, 0.3281], ["O", 0.7716, 0.8811, 0.0739], ["O", 0.8372, 0.5797, 0.7001], ["Nb", 0.9342, 0.4416, 0.6738], ["O", 0.3785, 0.3883, 0.822], ["O", 0.0476, 0.9103, 0.4374], ["O", 0.5509, 0.5664, 0.7988], ["O", 0.5906, 0.3395, 0.1834], ["Nb", 0.1041, 0.4653, 0.9527], ["O", 0.6283, 0.0469, 0.6284], ["Y", 0.6061, 0.8869, 0.2229], ["Nb", 0.4394, 0.3149, 0.1514], ["O", 0.2634, 0.0341, 0.9589], ["O", 0.1731, 0.7934, 0.223], ["Nb", 0.2848, 0.7628, 0.6419], ["O", 0.8361, 0.3052, 0.1809], ["O", 0.584, 0.3164, 0.5889], ["Nb", 0.1945, 0.217, 0.5739], ["O", 0.8614, 0.1101, 0.1121], ["Nb", 0.669, 0.6394, 0.7063], ["Nb", 0.088, 0.7723, 0.3634], ["O", 0.642, 0.086, 0.1972], ["O", 0.0436, 0.515, 0.5654], ["Nb", 0.3945, 0.6119, 0.4067], ["O", 0.8217, 0.3992, 0.5579], ["O", 0.6922, 0.8919, 0.4103], ["O", 0.7602, 0.0472, 0.901], ["O", 0.2502, 0.0287, 0.2183], ["O", 0.6809, 0.7139, 0.1904], ["O", 0.6996, 0.2628, 0.3893], ["Y", 0.9125, 0.4967, 0.1899], ["O", 0.8663, 0.8372, 0.6055], ["O", 0.5606, 0.9199, 0.8511], ["O", 0.7444, 0.4926, 0.3268], ["Y", 0.5249, 0.9082, 0.5257], ["Y", 0.5848, 0.0903, 0.9736], ["Nb", 0.861, 0.9013, 0.444], ["O", 0.2591, 0.5354, 0.3313], ["O", 0.6292, 0.7895, 0.6559], ["O", 0.9467, 0.4067, 0.0109], ["O", 0.1355, 0.7765, 0.7023], ["O", 0.3759, 0.7442, 0.7981]]}, "run_times": ["r²SCAN and HSE06 on the channel's crystal in our DFT code (8 atoms): 279 s on 16 vCPUs (AMD EPYC).", "melt and quench of the insulator on the channel with PET-MAD, 10 runs (228 atoms): 1,077 to 1,398 s each on 16 vCPUs (AMD EPYC).", "r²SCAN relaxation of the stack in our DFT code, 10 runs (228 atoms): 304 to 681 s each on 16 vCPUs (AMD EPYC, Intel Xeon).", "melt, quench and vibrations of the glass with PET-MAD, on its energy's gradient, 6 runs (96 atoms): 3,124 to 3,874 s each on 4 vCPUs (AMD EPYC).", "r²SCAN relaxation of the glass in our DFT code, 6 runs (96 atoms): 158 to 587 s each on 16 vCPUs (AMD EPYC).", "levels of the glass in our DFT code, once with HSE06 and twice with dielectric-dependent PBE0, 6 runs (96 atoms): 201 to 412 s each on 16 vCPUs (AMD EPYC, Intel Xeon)."]}